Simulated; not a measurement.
{"formula": "Ba2AgZnSn2", "space_group": "P-6m2", "property": "plasma frequency and Fermi velocity", "method": {"name": "r²SCAN", "program": "The DFT code and BoltzTraP2 26.3.1", "known_error": "In our tests on 28 metals, its plasma frequencies missed the measured ones by 13% in the median and were mostly too high, most of all in the magnets Fe and FeSn, at 1.7 and 2.6 times the measured."}, "notes": ["BoltzTraP2 interpolated the bands from 560 irreducible k-points. The sums over the Fermi surface are at 300 K, without spin–orbit coupling. The plasma frequency is Drude's, unscreened. All electrons are taken to have one mean free path λ, which isn't calculated. Correlations that make electrons heavier are left out."], "values": {"plasma_frequency_eV": 2.88, "rms_fermi_velocity_1e5_m_per_s": 5.5, "resistivity_times_mean_free_path_1e-16_ohm_m2": 36.8, "lowest_plasma_frequency_eV": 0.34, "highest_plasma_frequency_eV": 3.52, "resistivity_times_mean_free_path_along_best_axis_1e-16_ohm_m2": 24.8, "resistivity_times_mean_free_path_along_worst_axis_1e-16_ohm_m2": null}, "structure": {"cell": {"a": 4.727, "c": 10.074}, "sites": [["Ba", "2g", 0, 0, 0.2466], ["Ag", "1c", "1/3", "2/3", 0], ["Zn", "1f", "2/3", "1/3", 0.5], ["Sn", "1d", "1/3", "2/3", 0.5], ["Sn", "1e", "2/3", "1/3", 0]], "relaxed_in": "r²SCAN", "starting_structure": "a calculated one from the Open Quantum Materials Database"}, "ground_state": {"method": "r²SCAN", "program": "dft", "energy_above_hull_meV_per_atom": 24, "magnetic_order": "none"}, "notes_on_the_results": {"notes": ["The plasma frequency is 3.52 eV in the ab plane and 0.34 along c, with a root mean square of 2.88. On their own k-mesh, these sums have 0.34 states per eV and atom at the Fermi level.", "The resistivity times λ is 24.8 × 10⁻¹⁶ Ω m² in the ab plane and 1300 along c, with a harmonic mean of 36.8. A product of over 999 isn't given as a value, since it is only rough, and the k-mesh's noise can make it far too low."]}, "run_times": {"this_property": ["r²SCAN single point with band energies, 2 runs (6 atoms, 324 k-points): 23 s (bands at 42 k-points) and 32 s (bands at 96 k-points) on 4 vCPUs (AMD EPYC).", "r²SCAN single point with band energies, 5 runs (6 atoms, 324 k-points): from 11 s (bands at 210 k-points) to 20 s (bands at 560 k-points) on 16 vCPUs (AMD EPYC), summing to 76 s.", "BoltzTraP2, band interpolation and Boltzmann transport, 4 runs (6 atoms, 5 bands): from 4 s (42 irreducible k-points) to 6 s (560 irreducible k-points) on 4 vCPUs (AMD EPYC), summing to 20 s.", "Together these used 25 vCPU-minutes."]}}